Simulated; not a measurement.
{"formula": "Sr2LaWN4", "space_group": "Pmn2_1", "property": "Bader charges", "method": {"name": "r²SCAN, with Bader's analysis of the density", "program": "our DFT code", "known_error": "In our tests on over 100 crystals, our DFT code's and VASP's mean charges of an element differed by 0.01 e in the median, and by about 0.3 e at most, in perchlorates, where our DFT code's match a calculation with all the electrons."}, "notes": ["Sites are numbered by element in the order of the structure's list, and are given only where an element's atoms differ by 0.05 e or more.", "A Bader charge is not an oxidation state: in a salt it's usually smaller, and in an alloy it also counts how the atoms share the space.", "Our own script averages the atoms' charges, and gives any maximum of the density on a bond between two like atoms of a non-metal or metalloid to those atoms.", "Electrons between the atoms, as in an electride, count as an atom's unless the density has a maximum there.", "The values leave out spin–orbit coupling.", "The remaining notes are on the crystal's structure and ground state.", "r²SCAN can give a metal moments that are too large, or that the real one lacks, and can choose the wrong order."], "caution": "The crystal's structure or ground state is in some doubt; see the notes after the results.", "structure": {"cell": {"a": 7.833, "b": 7.106, "c": 5.618}, "sites": [["Sr", "4b", 0.2479, 0.1566, 0], ["La", "2a", 0, 0.6506, 0.0065], ["W", "2a", 0, 0.3415, 0.5364], ["N", "2a", 0, 0.3465, 0.8663], ["N", "2a", 0, 0.6006, 0.4498], ["N", "4b", 0.2029, 0.2151, 0.4532]], "relaxed_in": "r²SCAN", "starting_structure": "a calculated one from the Alexandria database"}, "values": {"mean_charges_e": {"Sr": 1.43, "La": 1.49, "W": 2.36, "N": -1.68}, "charges_of_unlike_sites_e": {"N1": -1.6, "N2": -1.69, "N3": -1.7}, "mean_basin_volumes_Å3": {"Sr": 19.6, "La": 28.9, "W": 13.1, "N": 18.8}}, "ground_state": {"method": "r²SCAN", "program": "our DFT code", "energy_above_hull_meV_per_atom": 101, "magnetic_order": "ferromagnetic", "kind_of_order_is_decided_in_this_method": false}, "notes_on_the_results": {"notes": ["The remaining notes are on the crystal's structure and ground state.", "The magnetic order is undecided, since a rougher run with opposed spins, which are slight within the atomic spheres, ended near or below parallel spins and wasn't followed up.", "The ground state's bands, in r²SCAN, touch or overlap only slightly, and that functional can close a real gap."]}, "run_times": {"this_property": ["Our DFT code, r²SCAN single point with Bader charges (16 atoms, 280 k-points, spin-polarised): 72 s on 16 vCPUs (AMD EPYC)."]}}